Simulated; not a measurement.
{"formula": "CsHgCrBr6", "space_group": "P312", "property": "effective masses", "method": {"name": "r²SCAN+U+rVV10 without spin–orbit coupling or phonons, as the bare bands' conductivity masses, averaged over each edge's carriers at 300 K", "program": "The DFT code and BoltzTraP2 26.3.1"}, "notes": ["A carrier's mass is the harmonic mean over directions.", "The distance to the next band is the least at one k-point, among the states within 0.1 eV of the edge.", "The masses are averaged over magnetic domains.", "Spin–orbit coupling on its heavy atoms can change the masses markedly.", "The moments are held in their order, which a real crystal may have lost at 300 K. Another order, even of nearly the same energy, can halve or double a heavy mass.", "These masses can depend strongly on the U, and with the same U two codes differed by a quarter in one of our tests. Real carriers in such a crystal may hop as small polarons, which are left out.", "The remaining notes are on the crystal's structure and ground state.", "In our tests on five chlorides and bromides, the gap in r²SCAN with a U was up to 1.5 eV too narrow.", "r²SCAN+U+rVV10 can choose the wrong magnetic order, or give one to a crystal that really has none."], "caution": "Some of these results are doubtful; see the notes after them.", "structure": {"cell": {"a": 6.891, "c": 8.036}, "sites": [["Cs", "1a", 0, 0, 0], ["Hg", "1d", "1/3", "2/3", 0.5], ["Cr", "1f", "2/3", "1/3", 0.5], ["Br", "6l", 0.3782, 0.0314, 0.3144]], "relaxed_in": "r²SCAN+U+rVV10 (U = 1 eV on Cr)", "starting_structure": "a calculated one from the Alexandria database"}, "values": {"electron_mass_mₑ": 22, "electron_masses_by_direction_mₑ": {"in the ab plane": 23, "along c": 20}, "electron_density_of_states_mass_mₑ": 12, "effective_density_of_conduction_states_at_300_K_per_cm3": 9.9e+20, "distance_to_the_next_conduction_band_of_its_spin_eV": 0.01, "hole_mass_mₑ": 8.5, "hole_masses_by_direction_mₑ": {"in the ab plane": 6.3, "along c": 27}, "hole_density_of_states_mass_mₑ": 13, "effective_density_of_valence_states_at_300_K_per_cm3": 1.2e+21, "distance_to_the_next_valence_band_of_its_spin_eV": 0.0}, "ground_state": {"method": "r²SCAN+U+rVV10", "program": "dft", "energy_above_hull_meV_per_atom": 76, "magnetic_order": "antiferromagnetic"}, "notes_on_the_results": {"notes": ["Two bands of one spin meet at the valence top, to within 5 meV.", "The magnetic cell is twice as large as the crystal's primitive cell. That folds the bands, so the next band can be the same one, brought from another wavevector."], "on_the_method": {"known_error": "We have no test on magnets or on bands as narrow as its electrons' and holes', whose masses depend strongly on the functional and the U, and whose real carriers often hop as small polarons."}}, "run_times": {"this_property": ["r²SCAN+U+rVV10 single point with band energies, 6 runs (18 atoms, 96 k-points, spin-polarised): from 26 s (bands at 2 k-points) to 4.3 min (bands at 320 k-points) on 16 vCPUs (Intel Xeon), summing to 15 min.", "BoltzTraP2, band interpolation and Boltzmann transport (18 atoms, 18 bands, 447 irreducible k-points): 6 s on 4 vCPUs (Intel Xeon).", "Together these used 4.1 vCPU-hours."]}}